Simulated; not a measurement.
{"formula": "RbKCuBr4", "space_group": "P2_1/m", "property": "magnetic ordering temperature, exchange couplings and magnons", "method": {"name": "r²SCAN+U+rVV10 (U = 3 eV on Cu) fit to collinear orders' energies, with a classical Monte Carlo", "program": "The DFT code and UppASD 6.0.2", "known_error": "Our tests had too few crystals with such spins to give its error."}, "notes": ["The couplings are from the energies of collinear orders, with the relaxed crystal held. 15 runs were made, in cells of up to 28 atoms. The k-meshes have 24 to 48 points.", "Without a U, this fit gave KCuF₃ five times its measured temperature, so with spins on Cu its temperatures may be far too high.", "The Curie–Weiss temperature is much rougher than an ordering temperature, and can have the wrong sign where couplings compete.", "A coupling's neighbours are the number of such pairs that an atom of its first site has, on average.", "With the same couplings, quantum spins S would have mean-field and Curie–Weiss temperatures (S + 1)/S times as large as these classical ones.", "With a U the couplings and magnons may still be too strong. Classical spins order too low, which can hide that in the temperature.", "The remaining notes are on the crystal's structure and ground state.", "In our tests on five chlorides and bromides, the gap in r²SCAN with a U was up to 1.5 eV too narrow.", "r²SCAN+U+rVV10 can choose the wrong magnetic order, or give one to a crystal that really has none."], "caution": "Some of these results are doubtful; see the notes after them.", "values": {"neel_temperature_K": null, "mean_field_temperature_K": 205, "curie_weiss_temperature_K": -202, "model_keeps_the_order": true, "magnon_bandwidth_meV": 107, "fastest_magnon_speed_km_per_s": 110, "mean_spins_with_what_they_induce_μB": {"Cu": 1.0}, "chief_couplings": [{"pair": "Cu–Cu", "distance_Å": 5.83, "neighbours": 2, "spins": "half opposed", "J_meV": 0.04}, {"pair": "Cu–Cu", "distance_Å": 6.45, "neighbours": 2, "spins": "half opposed", "J_meV": 0.12}, {"pair": "Cu–Cu", "distance_Å": 6.54, "neighbours": 2, "spins": "half opposed", "J_meV": 0.19}, {"pair": "Cu–Cu", "distance_Å": 6.82, "neighbours": 2, "spins": "opposed", "J_meV": -26.5}]}, "structure": {"cell": {"a": 7.235, "b": 6.824, "c": 9.495, "beta": 108.74}, "sites": [["Rb", "2e", 0.201, 0.25, 0.4173], ["K", "2e", 0.27, 0.25, 0.9524], ["Cu", "2e", 0.706, 0.25, 0.7973], ["Br", "2e", 0.8836, 0.25, 0.0615], ["Br", "2e", 0.9142, 0.25, 0.6419], ["Br", "4f", 0.4761, 0.5055, 0.7361]], "relaxed_in": "r²SCAN+U+rVV10 (U = 3 eV on Cu)", "starting_structure": "a calculated one from the Alexandria database"}, "ground_state": {"method": "r²SCAN+U+rVV10", "program": "dft", "energy_above_hull_meV_per_atom": 19, "magnetic_order": "antiferromagnetic"}, "notes_on_the_results": {"notes": ["They are fitted to E = −Σ J e·e over pairs of unit vectors, so a positive J favours parallel spins. There are 6 couplings, out to 8.8 Å, which take in those of longer bonds. Of the couplings, 2 are too small to tell from none, and taken as none. The fit misses the energies by 0.02 meV per spin, where those energies span 53 meV per spin.", "All of one atom's couplings add up to: Cu +53.0 meV. In such a sum each counts as positive where it favours this order. In the model, parallel spins lie 53 meV per spin above this order, with the structure held.", "In the model this order is stable against every small turn, so no spiral, canting or other order lies lower.", "In a classical Monte Carlo (UppASD) it orders at 5.5 K, against 205 K in mean field. Its couplings of over a twentieth of the strongest join the spins only into chains. The Monte Carlo's figure then rests on what little holds the order together, and on the shape of the sample that was simulated, so it isn't given as a value. Whether and where the real crystal orders would also depend on quantum fluctuations and on the anisotropy, which is left out.", "The magnons are from linear spin-wave theory without anisotropy. The long waves' speed in the slowest direction couldn't be settled."]}, "run_times": {"this_property": ["r²SCAN+U+rVV10 single point, 15 runs (spin-polarised): from 10 s (14 atoms, 48 k-points) to 87 s (28 atoms, 24 k-points) on 16 vCPUs (Intel Xeon), summing to 7.6 min.", "UppASD, classical Heisenberg Monte Carlo temperature scan with the model's ground state and spin waves (4 spins and 16 couplings per cell, supercells of some thousands of spins): 29 s on 16 vCPUs (Intel Xeon).", "Together these used 2.2 vCPU-hours."]}}